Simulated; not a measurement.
{"formula": "BaGd2O4", "space_group": "Fd-3m", "property": "Raman spectrum", "method": {"name": "harmonic modes at Γ, from force constants by displacements in r²SCAN, and Raman tensors by perturbation theory in PBEsol, with Placzek's formula for a powder's areas at 532 nm and 300 K, off resonance", "program": "The DFT code, with our own scripts for the modes, their symmetries and their areas", "known_error": "In our tests on 11 magnets with a gap, ten of them with a U, half of 62 measured Raman lines were met within 1.2%, and nine in ten within 3.8%."}, "notes": ["Strongest means of largest area. Widths aren't calculated, and a narrow line may stand taller.", "At third order the DFT code takes a magnet only in a GGA without a U, whose gap is usually far too narrow, and the response may then be several times too large. So the lines' areas, the permittivity and any longitudinal frequency are unsettled, and nothing that rests on them counts as a value.", "Only a few kinds of bond are examined in naming a mode's motion, so it may also stretch others.", "The magnetic order has less symmetry than the atoms, and the modes are averaged over its domains, so any splitting that it causes is left out.", "Scattering by magnons is left out.", "The remaining notes are on the crystal's structure and ground state.", "The gap in r²SCAN is typically 20 to 30% too narrow, by our tests.", "r²SCAN can choose the wrong magnetic order, or give one to a crystal that really has none."], "caution": "Some of these results are doubtful; see the notes after them.", "structure": {"origin_choice": 2, "cell": {"a": 10.088}, "sites": [["Ba", "8a", 0.125, 0.125, 0.125], ["Gd", "16d", 0.5, 0.5, 0.5], ["O", "32e", 0.2698, 0.2698, 0.2698]], "relaxed_in": "r²SCAN", "starting_structure": "a calculated one from the Open Quantum Materials Database"}, "values": {"lines_allowed_by_symmetry": 5, "strongest_line_cm-1": null, "strongest_line_percent_of_area": null, "strongest_line_efficiency_1e-9_per_cm_per_sr": null, "total_efficiency_1e-9_per_cm_per_sr": null, "lines": [{"frequency_cm-1": 109, "symmetry": "T2g", "area_percent_of_strongest": null, "kinetic_energy_and_motion": "Ba 97%"}, {"frequency_cm-1": 329, "symmetry": "Eg", "area_percent_of_strongest": null, "kinetic_energy_and_motion": "O 100%; stretches Gd–O"}, {"frequency_cm-1": 368, "symmetry": "T2g", "area_percent_of_strongest": null, "kinetic_energy_and_motion": "O 97%"}, {"frequency_cm-1": 486, "symmetry": "T2g", "area_percent_of_strongest": null, "kinetic_energy_and_motion": "O 100%; stretches Gd–O"}, {"frequency_cm-1": 545, "symmetry": "A1g", "area_percent_of_strongest": null, "kinetic_energy_and_motion": "O 100%"}], "optical_modes_by_where_symmetry_allows_them": {"Raman": "A1g + Eg + 3T2g", "infrared": "4T1u", "neither Raman nor infrared": "2A2u + 2Eu + T1g + 2T2u"}, "mean_electronic_permittivity_in_PBEsol": null}, "ground_state": {"method": "r²SCAN", "program": "dft", "energy_above_hull_meV_per_atom": 28, "magnetic_order": "antiferromagnetic"}, "notes_on_the_results": {"notes": ["By the unsettled areas, the line of largest area, at 329 cm⁻¹ and of symmetry Eg, has an efficiency of 258 × 10⁻⁹ per cm and steradian, and 50% of the area of all the lines. Together, they have 513 × 10⁻⁹ per cm and steradian.", "The line at 368 cm⁻¹ is 81% as strong as the strongest, so a small error could make them change places.", "A separate calculation of its harmonic spectrum, by frozen waves, found no imaginary mode at its own wavevectors.", "The remaining notes are on the crystal's structure and ground state.", "The crystal lies 28 meV per atom above another structure of this formula, one from the Materials Project in space group Pnma."]}, "run_times": {"this_property": ["r²SCAN finite-difference Γ-point phonons with their ground state (14 atoms, 4×4×4 k-mesh, spin-polarised): 7.1 min on 16 vCPUs (AMD EPYC).", "PBEsol single point, 3 runs (14 atoms, spin-polarised): from 27 s (4×4×4 k-mesh) to 58 s (6×6×6 k-mesh) on 4 vCPUs (Intel Xeon), summing to 1.9 min.", "PBEsol DFPT Raman tensors and χ⁽²⁾ with their ground state (14 atoms, 4×4×4 k-mesh, 4×4×4 k-mesh for the field's response in a reduced basis, spin-polarised): 14 min on 16 vCPUs (Intel Xeon).", "PBEsol single point with band energies, 2 runs (14 atoms, 6×6×6 k-mesh, spin-polarised): 10 s (bands at 8 k-points) and 11 s (bands at 51 k-points) on 16 vCPUs (AMD EPYC).", "Together these used 5.9 vCPU-hours."]}}